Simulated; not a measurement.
{"formula": "Y8Co", "space_group": "P-62m", "property": "altermagnetism and spin splitting", "method": {"name": "r²SCAN", "program": "dft", "known_error": "Its classing of a given order agreed with a second analysis for all 137 antiferromagnets in our tests, so it is as sure as the calculated order and structure."}, "notes": ["The remaining notes are on the crystal's structure and ground state.", "r²SCAN puts the magnetic metals Cr, Fe and Co too low in energy beside many of their compounds, so one that has been made can seem unstable, most of all where that element is among its competing phases.", "r²SCAN can give a metal moments that are too large, or that the real one lacks, and can choose the wrong order."], "caution": "The crystal's structure or ground state is in some doubt; see the notes after the results.", "values": {"is_altermagnet": false, "largest_spin_moment_within_a_sphere_μB": 1.19}, "structure": {"cell": {"a": 9.253, "c": 3.66}, "sites": [["Y", "2c", "1/3", "2/3", 0], ["Y", "3f", 0.2353, 0, 0], ["Y", "3g", 0.6124, 0, 0.5], ["Co", "1b", 0, 0, 0.5]], "relaxed_in": "r²SCAN", "starting_structure": "a calculated one from the Open Quantum Materials Database"}, "ground_state": {"method": "r²SCAN", "program": "dft", "energy_above_hull_meV_per_atom": 57, "magnetic_order": "antiferromagnetic"}, "notes_on_the_results": {"notes": ["In the calculated order, spins are parallel out to 7.32 Å, and opposed in 2/3 of the Co–Co pairs at 9.25 Å and in 2/3 at 9.95 Å. The real crystal's pattern can be another.", "It isn't an altermagnet, since a translation takes one spin's atoms to the other's, which makes the two spins' bands the same at every k-point. None of the orders that were searched is one.", "The remaining notes are on the crystal's structure and ground state.", "In its magnetic order, a distortion strains the crystal by up to 0.3% and shifts atoms by up to 0.03 Å, which is averaged out in the structure that is given."]}}